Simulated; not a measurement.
{"series": "IrH(PF3)*, on the clean faces of conductors", "what_changes": "the face", "about": "These values are gathered from the members' own records, and the series may have further members that aren't given here. A pair of members is compared in the methods that have both. The methods disagree on it if two put it in opposite orders, each by more than any stated margin, and it's otherwise too close to tell if one is within that margin. Signs are counted likewise. A percentage is null where the mean size is within the margin. Agreement between methods doesn't show that they're right.", "quantities": [{"quantity": "the energy of Ir(solid) + 3 HF(g) + PH3(g) → IrH(PF3)* + 2.5 H2(g), in eV", "methods_and_checks": ["Plane-wave PAW DFT. rev-vdW-DF2 made the structures and vibrations, from starts that learned potentials proposed, and r²SCAN+rVV10, optB88-vdW and RPBE are single points on those structures. optB88-vdW is close kin to rev-vdW-DF2, so their agreement shows little, and RPBE has no dispersion, so it binds large fragments too weakly. A star marks what is adsorbed. Each fragment is alone in its cell on a clean face, where a film that grows is crowded and rough. Energies are electronic, with no zero-point energy unless they say so. Against 9 binding energies of H, O and small molecules on Ru, Rh and Ir, derived from measurements, the mean absolute error was 0.33 eV (29% of the mean size) in rev-vdW-DF2, 0.49 (43%) in r²SCAN+rVV10, 0.33 (29%) in optB88-vdW and 0.29 (25%) in RPBE. In rev-vdW-DF2, all of them were too strong. RPBE's error is mostly that of NH₃ and two alkanes, which it binds too weakly or not at all. In rev-vdW-DF2, 7 differences between them of over 0.2 eV (0.61 on average) were 25% off, and 100% had the right sign. So rev-vdW-DF2 missed our pass mark (0.2 eV and 25%, with differences under 50% off and 85% right in sign). Trends between faces are barely tested. No measured case had a halogen, a precursor or a large ligand, or was on Mo or a compound. In all 26 whole reactions that were checked against tabulated enthalpies (of metal halides, carbonyls and RuO₄), all four methods put the way from the gaseous precursor to the film too far uphill, by a mean 1.6 to 1.9 eV a molecule (47% to 57% of the mean size). Their spread doesn't show this error, and how it's shared among the steps is unknown."], "members": [{"member": "Ir(111)", "note": "In DFT 1 of its 4 starts didn't stay whole, and the lowest of those became IrH* + PF3*, so this minimum may be a high and short-lived one, whose energy is no guide to how strongly the face binds it.", "rev-vdW-DF2": -2.13, "r²SCAN+rVV10": -2.59, "optB88-vdW": -2.33, "RPBE": -1.4}, {"member": "IrAl(110)", "rev-vdW-DF2": -2.54, "r²SCAN+rVV10": -2.98, "optB88-vdW": -2.76, "RPBE": -1.72}, {"member": "IrSi(011)", "rev-vdW-DF2": -3.13, "r²SCAN+rVV10": -3.65, "optB88-vdW": -3.25, "RPBE": -2.26}], "agreement": {"margin": 0.05, "all methods but RPBE": {"on_each_member's_sign": {"agree": 3, "disagree": 0}, "on_each_pair's_order": {"agree": 3, "disagree": 0}}, "all methods": {"on_each_member's_sign": {"agree": 3, "disagree": 0}, "on_each_pair's_order": {"agree": 3, "disagree": 0}}, "r²SCAN+rVV10 against rev-vdW-DF2": {"on_each_member's_sign": {"agree": 3, "disagree": 0}, "on_each_pair's_order": {"agree": 3, "disagree": 0}, "mean_difference": -0.473, "mean_absolute_difference_as_percent_of_the_mean_size": 18.2, "mean_absolute_difference_in_changes_between_members_as_percent_of_their_mean_size": 8.0}, "optB88-vdW against rev-vdW-DF2": {"on_each_member's_sign": {"agree": 3, "disagree": 0}, "on_each_pair's_order": {"agree": 3, "disagree": 0}, "mean_difference": -0.18, "mean_absolute_difference_as_percent_of_the_mean_size": 6.9, "mean_absolute_difference_in_changes_between_members_as_percent_of_their_mean_size": 10.0}, "RPBE against rev-vdW-DF2": {"on_each_member's_sign": {"agree": 3, "disagree": 0}, "on_each_pair's_order": {"agree": 3, "disagree": 0}, "mean_difference": 0.807, "mean_absolute_difference_as_percent_of_the_mean_size": 31.0, "mean_absolute_difference_in_changes_between_members_as_percent_of_their_mean_size": 14.0}}}]}